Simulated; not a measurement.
{"formula": "Ba2ScO3F", "space_group": "I4mm", "property": "point defect", "of": {"defect": "F vacancy"}, "method": {"name": "r²SCAN supercell at one k-point, searched from several starting structures in PBEsol, corrected for its size, and set against HSE06's band edges", "program": "VASP 6.6.1, with our DFT code for the band edges and the permittivity, and pydefect 0.10.1 for the correction", "known_error": "Seven anion vacancies' levels were 0.6 eV from measured ones on average; formation energies were 0.5 eV off for Schottky and Frenkel pairs, nearly all in halides, and a like calculation of neutral oxygen vacancies was 0.8 eV off."}, "notes": ["Charges from +1 to −1 were calculated, in a supercell of 63 atoms whose images lie 11.1 Å apart. There, at one mean-value k-point, away from Γ, VASP relaxed six defect structures with PBEsol, and then, with r²SCAN, the best at each charge that the defect held. A relaxation stops, often at its first step in the second functional, once it is predicted to gain under 4 meV more in the first or 8 meV in the second, and that gain is counted. One that runs out of steps may have up to 50 meV left. The size correction (after Kumagai and Oba) uses a static permittivity of 12 to 21 by axis.", "The remaining notes are on the crystal's structure and ground state.", "The gap in r²SCAN is typically 20 to 30% too narrow, by our tests."], "caution": "Some of these results are doubtful; see the notes after them.", "values": {"host_band_gap_eV": 5.04, "stable_charges": [1, 0, -1], "transition_levels": [{"charges": "+1/0", "above_valence_band_eV": 3.14, "below_conduction_band_eV": 1.9}, {"charges": "0/-1", "above_valence_band_eV": 4.46, "below_conduction_band_eV": 0.58}], "formation_energy_with_fermi_level_at_valence_band_top_eV": {"+1": -3.08, "0": 0.06, "-1": 4.52}, "formation_energy_with_fermi_level_in_mid_gap_eV": -0.56, "growth_for_these_energies": {"favours_the_defect": "most", "chemical_potentials_from_elements_at_0_K_eV": {"F": -6.53}, "in_equilibrium_with": ["elemental Ba", "solid Ba₃Sc₂O₆ from OQMD"]}, "opposite_growth": {"chemical_potentials_from_elements_at_0_K_eV": {"F": -3.96}, "in_equilibrium_with": ["O₂ gas at 1000 K and 1 bar", "solid Ba₃Sc₂O₅F₂ from Alexandria", "solid BaF₂ from the Materials Project"], "adds_to_formation_energy_eV": 2.57}, "unpaired_electrons": {"+1": 0, "0": 1, "-1": 0}, "capture_of_a_carrier": {"charge_before": 0, "captures": "hole", "zero_phonon_line_eV": 3.14, "relaxation_energy_eV": 0.74, "mean_phonon_energy_meV": 47, "huang_rhys_factor": 15.8, "classical_barrier_to_nonradiative_capture_eV": 1.94, "emission_peak_if_radiative_eV": 2.4, "emission_width_at_300_K_eV": 0.52}}, "structure": {"cell": {"a": 4.148, "c": 13.523}, "sites": [["Ba", "2a", 0, 0, 0], ["Ba", "2a", 0, 0, 0.275], ["Sc", "2a", 0, 0, 0.6258], ["O", "2a", 0, 0, 0.4764], ["O", "4b", 0, 0.5, 0.1447], ["F", "2a", 0, 0, 0.8036]], "relaxed_in": "r²SCAN", "starting_structure": "a calculated one from the Materials Project"}, "ground_state": {"method": "r²SCAN", "program": "our DFT code", "energy_above_hull_meV_per_atom": 0, "magnetic_order": "none"}, "notes_on_the_results": {"notes": ["Aligned by the mean electrostatic potential, HSE06's valence-band top lies 0.72 eV below r²SCAN's, and its conduction-band bottom 0.35 eV above r²SCAN's, whose gap is 3.97 eV with the supercell's settings. Unless it is said below, a deep level stays put while those edges move, so its depth changes by that edge's shift.", "At a charge of +1, its nearest Sc (at first 2.40 Å away) moves about 0.05 Å outwards, and its nearest Ba (at first 2.66 Å away) moves about 0.05 Å outwards. At a charge of 0, with one unpaired electron and 76% of the atoms' spin on five Ba and one Sc, its nearest Sc (at first 2.40 Å away) moves about 0.05 Å outwards, and its nearest Ba (at first 2.66 Å away) moves about 0.05 Å outwards. At a charge of −1, its nearest Sc (at first 2.40 Å away) moves about 0.05 Å inwards, and its nearest Ba (at first 2.66 Å away) moves by under 0.05 Å on average.", "At a charge of 0 the defect can capture a hole from the valence-band top, which frees 3.14 eV. The atoms then move, by 2.4 amu^½ Å in mass-weighted distance, and give 0.74 eV to phonons, so the emission peaks at 2.40 eV. Of that relaxation, 0.39 eV is the correction for the cell's size, mostly for the ions' polarisation beyond it. The motion and its forces are only those within the cell. By the forces that set off that motion, the phonons' mean energy is 47 meV, and so the Huang–Rhys factor is 16. That makes the band 0.44 eV wide at half its height in the cold, and 0.52 eV at 300 K. The two states' parabolas cross 1.9 eV up, which is the classical barrier to capture without light. Any error in HSE06's gap passes into these energies. Stiff modes rule the phonons' mean energy, so the Huang–Rhys factor is a lower bound. The hole is taken from its band's edge, though by this method it first traps itself in this crystal, by 0.35 eV, which would lower the zero-phonon line by as much. In our tests in GaN, this method's emission peaks were 0.15 to 0.9 eV too low.", "F₂ and O₂ are taken as no richer than at 1000 K and 1 bar, and all else is at 0 K. With the Fermi level less than 3.08 eV above the valence-band top, or less than 0.52 eV below the conduction-band bottom, its energy is below zero, so it would form until it had pushed the Fermi level back.", "HSE06 often makes so wide a gap too narrow, by a few tenths of an eV or, in the widest, by over 2 eV, so levels may lie further from one edge or both than is given, and one just inside the true gap may be missed. The edges' error also passes into the formation energies of charged states, and of those with a shallow or localised carrier.", "Another form of this crystal is 4 meV per atom lower, so this one may be unstable to a distortion that this supercell can't hold."]}, "run_times": {"this_property": ["Our DFT code, r²SCAN single point (7 atoms, 72 k-points): 5 s on 4 vCPUs (Intel Xeon).", "Our DFT code, HSE06 single point with band energies (7 atoms, 75 k-points, bands at 2 k-points): 17 s on 16 vCPUs (Intel Xeon).", "Our DFT code, r²SCAN single point with band energies (7 atoms, 147 k-points, bands at 4 k-points): 5 s on 4 vCPUs (Intel Xeon).", "Our DFT code, r²SCAN DFPT Γ-point phonons, permittivity and Born charges with their ground state (7 atoms, 72 k-points, further k-points of its own for the field's response): 31 s on 4 vCPUs (AMD EPYC).", "pydefect, finite-size charge corrections, 8 runs: 2 to 3 s each on 4 vCPUs (AMD EPYC), summing to 18 s.", "Its runs, timed or not, include those on the perfect crystal, and any on an element, but not those behind its hull of competing phases."]}}